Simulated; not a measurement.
{"step": "Cu(dmap)2* → Cu(dmap)* + dmap*", "abbreviations": {"dmap": "1-dimethylamino-2-propoxide, C5H12NO"}, "face": "θ-CuAl₂(001)", "about": "Part of a network of reactions for the thermal atomic layer deposition of CuAl2 on itself. The slab was cut from the crystal at rev-vdW-DF2's lattice (a = 6.044, c = 4.870 Å), and is 7.1 Å thick, with its lowest 55% of atoms held and Al outermost. In rev-vdW-DF2 it had the lowest surface energy of 29 endings of 9 low-index faces that aren't polar, each in its smallest cell, at chemical potentials midway between those of the film's equilibria with its two neighbouring solids. In rev-vdW-DF2's tests of this slab with Cl, CO and an adatom, a finer k-mesh than the energies' moved an energy of adsorption by up to 0.07 eV (5.8%), a wider cell (where the site was the same) by 0.02 eV (1.8%), and more held layers by 0.10 eV (8.0%), where the percentages are of those energies' mean size. The film is taken to be this form of the crystal, though it may grow in another, or be amorphous.", "method": "Plane-wave PAW DFT in our DFT code. rev-vdW-DF2 made the structures and vibrations, from starts that learned potentials proposed, and r²SCAN+rVV10, optB88-vdW and RPBE are single points on those structures. optB88-vdW is close kin to rev-vdW-DF2, so their agreement shows little, and RPBE has no dispersion, so it binds large fragments too weakly. A star marks what is adsorbed. Each fragment is alone in its cell on a clean face, where a film that grows is crowded and rough. Energies are electronic, with no zero-point energy unless they say so. The slab is Al80Cu30, with its lowest 60 atoms held, in a cell of 1.83 nm² by 25 Å, with a dipole correction. Its k-mesh is 2×2 shifted for structures and 3×3 for energies, which are extrapolated from a Gaussian smearing of 0.2 eV. Each energy had a search for lower electronic states. rev-vdW-DF2's also tested for a magnet, and the other methods have spin only where it found one. Wavenumbers are with the slab held still, so by the reduced mass the stretch of a bond to one of its atoms is too low, by up to about half where that atom is much the lighter. Reactants and products are each at their lowest found, and apart, from runs that aren't among those timed here. For a metal complex that any cycle doses, a whole silane, H2, O2, O3 and N2O, that is only among the forms in which it lands from the gas. Free molecules and solids were relaxed in rev-vdW-DF2 too, in cells and meshes of their own, and each method has one cutoff for them and the slab. Atoms count as bonded within 1.22 times the sum of their covalent radii plus 0.1 Å, and hollows of different stacking aren't told apart.", "search": "The learned potential PET-MAD began 32 scans, and refined the lowest, which it also tried at 24 other places. Another learned potential climbed from 32 copies of the lowest tops. A second search began from a low pose of Cu(dmap)2* that DFT had relaxed. DFT tried 5 of the lowest paths, and a lower one may exist. Moves between sites and conformers are taken to be faster than the step. One calculator jumped between all these structures, which is the likely cause of any warning on its trajectory's energy.", "known_errors": ["Against 15 barriers of small molecules on Ru, Rh, Ir and NiAl, derived from measurements (three are those of functionals that match molecular beams, one of them RPBE), the mean absolute error was 0.41 eV (46% of the mean size) in rev-vdW-DF2, 0.50 (55%) in r²SCAN+rVV10, 0.35 (39%) in optB88-vdW and 0.16 (18%) in RPBE. On average rev-vdW-DF2 put the 7 from the gas 0.56 eV (77%) too low, the 5 splittings on the surface 0.29 eV (31%) too low and the 3 recombinations 0.28 eV (22%) too high. In rev-vdW-DF2, 29 differences between them of over 0.2 eV (0.87 on average) were 58% off, and 86% had the right sign. So rev-vdW-DF2 missed our pass mark (0.2 eV and 25%, with differences under 50% off and 85% right in sign). RPBE met it. Trends between faces are barely tested. No measured case had a halogen, a precursor or a large ligand, or was on Mo or a silicide.", "In all 26 whole reactions that were checked against tabulated enthalpies (of metal halides, carbonyls and RuO₄), all four methods put the way from the gaseous precursor to the film too far uphill, by a mean 1.6 to 1.9 eV a molecule (47% to 57% of the mean size). Their spread doesn't show this error, and how it's shared among the steps is unknown.", "A random 162 steps were searched again on PET-MAD alone, about three times as hard and from another seed. In rev-vdW-DF2 its top was over 0.1 eV lower (about 14% of a typical barrier) in 24, and that much higher in 11. Only 10 of the lower ones were converged saddles that lead to the products, and those were at most 0.5 eV lower.", "As a test of the program alone, VASP made r²SCAN+rVV10 single points on the same structures for 1099 steps of smaller fragments without spin. Its barriers differed from our DFT code's by a mean 0.004 eV (0.6% of their mean size), and by at most 0.03."], "outcome": "The top is a saddle that was converged on DFT's forces, with a negative curvature along its mode. DFT relaxations from its two sides gave the structures before and after it. Those could stop at 0.05 eV/Å, so either may be a shelf and no true minimum. The Cu–O distance is already 2.28 Å in the minimum before this saddle, as such a bond is stretched in the reactant too.", "top_above_the_reactants_eV": {"rev-vdW-DF2": 0.18, "r²SCAN+rVV10": 0.24, "optB88-vdW": 0.15, "RPBE": 0.06, "range": "0.18 eV, 114% of their mean size (0.09 eV without RPBE)"}, "top_above_the_free_molecule_eV": {"rev-vdW-DF2": -4.66, "r²SCAN+rVV10": -4.82, "optB88-vdW": -4.87, "RPBE": -2.59, "range": "2.28 eV, 54% of their mean size (0.21 eV without RPBE)", "signs": "agree"}, "reaction_energy_eV": {"rev-vdW-DF2": -0.98, "r²SCAN+rVV10": -1.18, "optB88-vdW": -0.94, "RPBE": -1.08, "range": "0.24 eV, 23% of their mean size (0.24 eV without RPBE)", "signs": "agree"}, "rates": {"about": "By transition-state theory, at kT/h over the highest in free energy of the top and the two sides, with no tunnelling, diffusion or count of equivalent paths. Where two fragments meet, a constant is per site, and is to be multiplied by both coverages. The adsorbate's atoms vibrate harmonically on a rigid slab, with imaginary modes and those under 50 cm⁻¹ raised to that, which understates the entropy of what is loosely bound.", "°C": [200, 300, 400], "forward": {"rev-vdW-DF2_zero_point_change_to_the_top_eV": -0.01, "rev-vdW-DF2_prefactor_over_the_top_at_300_°C_per_s": "3.4e+12", "log10_rate_constant_per_s": {"rev-vdW-DF2": [10.7, 11.0, 11.2], "r²SCAN+rVV10": [10.1, 10.5, 10.8], "optB88-vdW": [11.0, 11.3, 11.5], "RPBE": [12.0, 12.1, 12.2], "range": [1.9, 1.6, 1.4], "range_without_RPBE": [0.9, 0.8, 0.7]}}, "backward": {"rev-vdW-DF2_zero_point_change_to_the_top_eV": -0.02, "rev-vdW-DF2_prefactor_over_the_top_at_300_°C_per_s": "2.4e+12", "log10_rate_constant_per_s": {"rev-vdW-DF2": [0.2, 2.3, 3.8], "r²SCAN+rVV10": [-2.4, 0.2, 2.0], "optB88-vdW": [1.0, 3.0, 4.4], "RPBE": [0.5, 2.6, 4.0], "range": [3.4, 2.8, 2.4], "range_without_RPBE": [3.4, 2.8, 2.4]}}, "from_the_gas": {"about": "Of an ideal gas that is trapped at every collision, and then either leaves or takes this step, on 15 sites a nm².", "collisions_per_site_and_s_at_10_Pa": [4900.0, 4500.0, 4100.0], "log10_chance_per_collision": {"rev-vdW-DF2": [0.0, 0.0, 0.0], "r²SCAN+rVV10": [0.0, 0.0, 0.0], "optB88-vdW": [0.0, 0.0, 0.0], "RPBE": [0.0, 0.0, 0.0], "range": [0.0, 0.0, 0.0], "range_without_RPBE": [0.0, 0.0, 0.0]}}}, "in_rev-vdW-DF2": {"apart": {"Cu(dmap)2*": "Cu to 4 Al and 1 Cu; O to 1 Al; N to 1 Al; O to 2 Al", "Cu(dmap)*": "Cu to 4 Al and 1 Cu; O to 2 Al", "dmap*": "O to 2 Al; N to 1 Al"}, "along_the_path": {"before": {"eV_against_the_top_on_the_structures_mesh": -0.21, "parting_Cu1–O8_Å": 2.28, "bonded": "Cu to 4 Al and 1 Cu; O to 1 Al; N to 1 Al; O to 2 Al"}, "top": {"eV_against_the_top_on_the_structures_mesh": 0.0, "parting_Cu1–O8_Å": 3.23, "bonded": "Cu to 2 Al and 1 Cu; O to 1 Al; N to 1 Al; O to 2 Al"}, "after": {"eV_against_the_top_on_the_structures_mesh": -0.24, "parting_Cu1–O8_Å": 4.35, "bonded": "Cu to 3 Al and 2 Cu; O to 1 Al; N to 1 Al; O to 2 Al"}}, "at_the_top": {"bonds_to_the_slab_Å": {"Cu1–Al(s)": [2.33, 2.4], "Cu1–Cu(s)": [2.47], "O8–Al(s)": [1.77], "N12–Al(s)": [2.26], "O27–Al(s)": [1.88, 1.95]}, "own_bonds_Å": {"C2–C6": 1.53, "C6–O8": 1.41, "C6–C9": 1.54, "C9–N12": 1.49, "N12–C13": 1.48, "N12–C17": 1.48, "C21–C25": 1.52, "C25–O27": 1.45, "C25–C28": 1.54, "Cu1–N31": 2.05, "C28–N31": 1.49, "N31–C32": 1.48, "N31–C36": 1.48}, "bader_charge_e": -2.32, "bader_charges_e": {"Cu1": -0.42, "C2": 0.03, "C6": 0.56, "O8": -1.35, "C9": 0.27, "N12": -1.08, "C13": 0.28, "C17": 0.28, "C21": 0.02, "C25": 0.46, "O27": -1.46, "C28": 0.29, "N31": -0.94, "C32": 0.29, "C36": 0.29}, "work_function_eV": {"clean": 4.06, "with_it": 2.85}, "d_band_centre_of_the_bonded_atoms_when_clean_eV": -3.81, "largest_move_of_a_slab_atom_Å": 0.54, "wavenumbers_cm-1": "31i 44 55 65 71 89 96 98 119 125 153 159 168 184 195 205 210 235 239 241 254 278 279 294 294 307 331 334 349 419 421 437 440 461 463 498 500 587 645 778 819 836 861 895 902 919 959 976 978 995 1008 1030 1047 1073 1077 1086 1089 1107 1124 1145 1160 1161 1172 1211 1229 1265 1272 1293 1317 1321 1330 1343 1355 1355 1371 1380 1390 1400 1412 1418 1420 1421 1427 1428 1429 1434 1435 1436 1439 1441 1446 1446 1465 2787 2802 2869 2876 2878 2882 2891 2901 2925 2937 2948 2977 2989 2990 2995 2997 2998 3011 3012 3019 3026 3035 3036 3052", "structure_Å": "Cu1 0.00 0.00 1.29; C2 -1.81 -3.87 4.17; H3 -2.82 -3.57 3.86; H4 -1.38 -3.05 4.77; H5 -1.88 -4.76 4.80; C6 -0.95 -4.13 2.93; H7 -1.40 -4.98 2.38; O8 -0.93 -2.98 2.12; C9 0.50 -4.51 3.31; H10 1.15 -3.67 3.03; H11 0.60 -4.68 4.40; N12 1.03 -5.72 2.62; C13 2.46 -5.85 2.97; H14 2.59 -5.92 4.06; H15 3.01 -4.97 2.60; H16 2.88 -6.75 2.49; C17 0.33 -6.92 3.15; H18 0.45 -6.96 4.25; H19 -0.74 -6.88 2.91; H20 0.75 -7.82 2.70; C21 4.26 0.19 3.36; H22 5.24 0.13 2.86; H23 4.40 0.74 4.30; H24 3.93 -0.83 3.59; C25 3.28 0.93 2.45; H26 3.76 1.90 2.19; O27 3.09 0.19 1.23; C28 1.94 1.35 3.09; H29 2.17 1.68 4.12; H30 1.55 2.22 2.54; N31 0.83 0.36 3.13; C32 1.23 -0.93 3.74; H33 1.65 -0.78 4.75; H34 1.96 -1.42 3.09; H35 0.34 -1.57 3.79; C36 -0.27 0.95 3.93; H37 0.06 1.13 4.97; H38 -1.13 0.26 3.93; H39 -0.58 1.90 3.48; Cu(s) 0.13 -1.13 -0.90; Al(s) -1.97 0.16 0.05; Al(s) 1.81 0.64 -0.16; Al(s) -1.21 -2.89 0.37; Al(s) 0.95 -5.41 0.39; Al(s) 4.47 -0.33 0.06"}}, "notes": ["Whatever has over nine atoms other than H is in a wider cell than the rest. Each energy is taken against its own cell's clean slab."], "doubts": ["Some of these results are doubtful; see the notes after them."], "notes_on_the_results": {"doubts": ["Cu(dmap)2* is 0.27 eV higher in rev-vdW-DF2 in the lowest pose found with no bond past the usual limit."]}, "run_times": ["a search for a fragment's poses with the learned potential PET-MAD (149 atoms): 1,717 s on 16 vCPUs (AMD EPYC).", "a search for a step's saddles with the learned potential PET-MAD, 2 runs (149 atoms): 771 to 3,020 s each on 16 vCPUs (AMD EPYC).", "rev-vdW-DF2 search for a saddle and its ends in our DFT code, with the learned potential PET-MAD choosing the steps, 3 runs (149 atoms): 1,457 to 1,942 s each on 16 vCPUs (Intel Xeon).", "rev-vdW-DF2 relaxation of a slab in our DFT code (110 atoms): 31 s on 16 vCPUs (AMD EPYC).", "rev-vdW-DF2 single point on a slab in our DFT code, with a search for lower electronic states, 3 runs (110 to 149 atoms): 31 to 360 s each on 16 vCPUs (AMD EPYC).", "r²SCAN+rVV10 single point on a slab in our DFT code, with a search for lower electronic states, 2 runs (110 to 149 atoms): 165 to 192 s each on 16 vCPUs (AMD EPYC).", "optB88-vdW single point on a slab in our DFT code, with a search for lower electronic states, 2 runs (110 to 149 atoms): 66 to 153 s each on 16 vCPUs (AMD EPYC, Intel Xeon).", "RPBE single point on a slab in our DFT code, with a search for lower electronic states, 2 runs (110 to 149 atoms): 41 to 139 s each on 16 vCPUs (AMD EPYC, Intel Xeon).", "searches for saddles and their ends with a learned potential, and not DFT (149 atoms): 10 s on one shared H100.", "rev-vdW-DF2 force constants of an adsorbate by finite differences in our DFT code, 7 runs (149 atoms): 1,273 to 2,541 s each on 16 vCPUs (AMD EPYC, Intel Xeon)."]}